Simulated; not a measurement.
{"formula": "BaTbAgTe3", "space_group": "Cmcm", "property": "effective masses", "method": {"name": "r²SCAN+rVV10 without spin–orbit coupling or phonons, as the bare bands' conductivity masses, averaged over each edge's carriers at 300 K", "program": "Our DFT code and BoltzTraP2 26.3.1", "known_error": "We have no test with 4f electrons in the core, and in our tests against HSE06 with spin–orbit coupling, r²SCAN's mean masses were 8% off for the electrons of 12 semiconductors and 13% off for the holes of nine, which were mostly too light."}, "notes": ["A carrier's mass is the harmonic mean over directions.", "The distance to the next band is the least at one k-point, among the states within 0.1 eV of the edge.", "Spin–orbit coupling on its heavy atoms can change the masses markedly.", "Real 4f levels, which are left out, can lie within the gap, and then take the place of a band edge.", "Coordinates of k are in the reciprocal axes of the conventional cell.", "The remaining notes are on the crystal's structure and ground state.", "Tb is calculated as trivalent, with its 4f electrons held in the core, so their moment and levels are left out. Its PAW file is pslibrary's, regenerated with an added f projector that was set by agreement with VASP.", "r²SCAN+rVV10 puts Cu's and Ag's filled d levels too high, so such a compound's gap is typically 0.6 to 1.1 eV too narrow, and can close.", "With spin–orbit coupling a gap in r²SCAN+rVV10 is usually too narrow, so it needn't be nearer the real one than the gap without.", "The ground state's values with spin–orbit coupling are our DFT code's without it, plus the changes that VASP finds in r²SCAN, since our DFT code can't add it with our PAW files that hold 4f electrons in the core."], "caution": "The crystal's structure or ground state is in some doubt; see the notes after the results.", "structure": {"cell": {"a": 4.503, "b": 14.973, "c": 11.418}, "sites": [["Ag", "4c", 0, 0.4686, 0.25], ["Ba", "4c", 0, 0.755, 0.25], ["Tb", "4a", 0, 0, 0], ["Te", "4c", 0, 0.0799, 0.25], ["Te", "8f", 0, 0.3606, 0.0515]], "relaxed_in": "r²SCAN+rVV10", "starting_structure": "a calculated one from the Open Quantum Materials Database"}, "values": {"electron_mass_mₑ": 0.56, "electron_masses_by_direction_mₑ": {"along a": 0.31, "along b": 0.94, "along c": 0.96}, "electron_density_of_states_mass_mₑ": 0.65, "effective_density_of_conduction_states_at_300_K_per_cm3": 1.3e+19, "conduction_bottom_at": "zone-boundary point k = (0, 1, 0)", "distance_to_the_next_conduction_band_eV": 0.25, "hole_mass_mₑ": 0.44, "hole_masses_by_direction_mₑ": {"along a": 0.27, "along c": 0.6, "along b": 0.74}, "hole_density_of_states_mass_mₑ": 0.5, "effective_density_of_valence_states_at_300_K_per_cm3": 8.8e+18, "valence_top_at": "Γ", "distance_to_the_next_valence_band_eV": 0.0}, "ground_state": {"method": "r²SCAN+rVV10", "program": "our DFT code", "energy_above_hull_meV_per_atom": 0, "magnetic_order_without_4f_moments": "none"}, "notes_on_the_results": {"notes": ["The remaining notes are on the crystal's structure and ground state.", "The ground state's band edges weren't searched for again with spin–orbit coupling, so its gap with that may be too wide."]}, "run_times": {"this_property": ["Our DFT code, r²SCAN+rVV10 single point with band energies, 6 runs (12 atoms, 81 k-points): from 10 s (bands at 34 k-points) to 25 s (bands at 251 k-points) on 16 vCPUs (AMD EPYC), summing to 2.0 min.", "BoltzTraP2, band interpolation and Boltzmann transport (12 atoms, 6 bands, 608 irreducible k-points): 14 s on 4 vCPUs (AMD EPYC).", "Together these used 33 vCPU-minutes."]}}